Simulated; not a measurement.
{"formula": "V17Mn3Si12", "space_group": "Amm2", "property": "relaxed structure and formation energy", "method": {"name": "r²SCAN", "program": "dft", "known_error": "On magnetic metals in our tests, it missed measured formation enthalpies by 0.08 eV per atom and volumes by 2% on average. Its competing phases and elements may have used any of our builds. Put on one zero, their energies agreed within 0.13 meV per atom in nine of ten, but about one magnetic run in fifty ended in another state."}, "notes": ["A learned potential took the relaxation's first steps, and DFT finished it. No distortion of lower symmetry was looked for, except any that an order of spins or orbitals brings, so the crystal may be unstable against one.", "The hull is built from a list of measured and predicted phases of these elements, in the same method. Most of those were relaxed by a learned potential and then loosely by DFT, which in a few left the potential's cell as it was.", "In our tests the cohesive energies of 22 transition metals missed by 0.4 eV per atom on average, and a compound carries its elements' errors in proportion.", "The states at the Fermi level are averaged over about 0.1 eV.", "A label such as V1 counts that element's sites, in the structure's order.", "The formation energy is relative to bcc V, antiferromagnetic δ-Mn (lower in r²SCAN than its usual form) and diamond Si.", "Our list of phases has no other structure of this formula, so none was compared.", "The relaxed crystal is itself among the listed phases, one from the Materials Project.", "r²SCAN can give a metal moments that are too large, or that the real one lacks, and can choose the wrong order."], "values": {"formation_energy_eV_per_atom": -0.58, "energy_above_hull_meV_per_atom": 6, "cohesive_energy_eV_per_atom": 5.11, "band_gap_eV": 0.0, "states_at_fermi_level_per_eV_per_atom": 0.55, "unenhanced_sommerfeld_coefficient_mJ_per_K2_per_mol_of_atoms": 1.29, "density_g_per_cm3": 5.59, "volume_Å3_per_atom": 12.69, "magnetic_order": "ferrimagnetic", "kind_of_order_is_decided_in_this_method": true, "net_moment_μB_per_formula_unit": 4.83, "dimensions_of_bonding": 3, "is_polar": true, "nearest_neighbours_Å": {"Mn–Mn": 2.35, "Si–Si": 2.35, "V–Mn": 2.35, "Mn–Si": 2.42, "V–Si": 2.45}, "neighbours": {"V1": "2 Mn at 2.35 Å, 4 Si at 2.47 Å and 8 V (4 at 2.90 and 4 at 2.91 Å)", "V2 and V3": "6 Si at 2.46 to 2.71 Å, 8 V at 2.61 to 3.12 Å and 1 Mn at 2.91 to 2.92 Å", "V4 and V5": "6 Si at 2.45 to 2.71 Å, 7 V at 2.61 to 3.11 Å and 2 Mn at 2.91 to 2.92 Å", "Mn1": "10 V (2 at 2.35, 4 at 2.91 and 4 at 2.92 Å) and 4 Si (2 at 2.45 and 2 at 2.46 Å)", "Mn2 and Mn3": "2 Mn at 2.35 Å, 4 Si at 2.42 Å and 8 V at 2.91 to 2.92 Å", "Si1 and Si3": "1 Mn at 2.45 to 2.46 Å and 9 V at 2.46 to 2.71 Å", "Si2 and Si4": "2 Mn at 2.42 Å and 8 V at 2.45 to 2.71 Å", "Si5": "2 Si at 2.35 Å and 8 V (6 at 2.49 and 2 at 2.50 Å)"}, "lowest_mixture_of_other_formulas": [{"formula": "V5Si3", "space_group": "I4/mcm", "share_of_atoms": 0.85, "formation_energy_eV_per_atom": -0.622, "structure_is_from": "the Materials Project"}, {"formula": "Mn5Si3", "space_group": "P6_3/mcm", "share_of_atoms": 0.15, "formation_energy_eV_per_atom": -0.378, "structure_is_from": "the Materials Project"}], "energy_above_that_mixture_meV_per_atom": 6}, "structure": {"cell": {"a": 13.14, "b": 13.142, "c": 4.702}, "sites": [["V", "2a", 0, 0, 0], ["V", "8f", 0.1001, 0.1758, 0.2484], ["V", "8f", 0.177, 0.0994, 0.7527], ["V", "8f", 0.3237, 0.0999, 0.2511], ["V", "8f", 0.4008, 0.1775, 0.7521], ["Mn", "2a", 0, 0, 0.5002], ["Mn", "2b", 0.5, 0, 0.5017], ["Mn", "2b", 0.5, 0, 1.0019], ["Si", "4c", 0.1648, 0, 0.2538], ["Si", "4c", 0.3389, 0, 0.7523], ["Si", "4d", 0, 0.1648, 0.7456], ["Si", "4e", 0.5, 0.1606, 0.252], ["Si", "8f", 0.2503, 0.2497, 0.5011]], "relaxed_in": "r²SCAN", "before_relaxation": {"source": "a calculated one from the Materials Project", "space_group": "Amm2", "cell": {"a": 13.193, "b": 13.143, "c": 4.718}, "sites": [["V", "2a", 0, 0, 0], ["V", "8f", 0.0988, 0.1761, 0.2474], ["V", "8f", 0.1776, 0.0988, 0.7538], ["V", "8f", 0.3238, 0.0974, 0.2508], ["V", "8f", 0.4035, 0.1775, 0.7528], ["Mn", "2a", 0, 0, 0.5002], ["Mn", "2b", 0.5, 0, 0.5042], ["Mn", "2b", 0.5, 0, 0.9995], ["Si", "4c", 0.1636, 0, 0.2576], ["Si", "4c", 0.3394, 0, 0.7521], ["Si", "4d", 0, 0.1626, 0.7428], ["Si", "4e", 0.5, 0.1588, 0.2518], ["Si", "8f", 0.2511, 0.2494, 0.5012]]}}, "run_times": {"relaxation_and_ground_state": ["The learned potential PET-OMat, first guess at the structure, which DFT may not use (32 atoms): 10 s on 4 vCPUs (AMD EPYC).", "r²SCAN single point (32 atoms, 24 k-points, spin-polarised): 6.0 min on 4 vCPUs (Intel Xeon).", "r²SCAN single point (32 atoms, 96 k-points, spin-polarised, light settings): 12 min on 16 vCPUs (AMD EPYC).", "r²SCAN relaxation, 4 runs (spin-polarised): from 70 s (32 atoms, 96 k-points, 6 steps) to 2.5 min (64 atoms, 48 k-points, 6 steps) on 16 vCPUs (AMD EPYC), summing to 7.4 min.", "r²SCAN single point, 31 runs: from 30 s (32 atoms, 108 k-points, spin-polarised, light settings) to 6.0 min (64 atoms, 72 k-points, spin-polarised, light settings) on 16 vCPUs, summing to 37 min.", "r²SCAN single point with band energies (32 atoms, 288 k-points, bands at 130 k-points, spin-polarised): 2.4 min on 16 vCPUs (AMD EPYC).", "Together these used 16 vCPU-hours."]}}